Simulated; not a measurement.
{"formula": "Cs2NiF5", "space_group": "P4/mmm", "property": "Bader charges", "method": {"name": "r²SCAN+U (U = 2.4 eV on Ni), with Bader's analysis of the density", "program": "our DFT code", "known_error": "In our tests on over 100 crystals, our DFT code's and VASP's mean charges of an element differed by 0.01 e in the median, and by about 0.3 e at most, in perchlorates, where our DFT code's match a calculation with all the electrons."}, "notes": ["Sites are numbered by element in the order of the structure's list, and are given only where an element's atoms differ by 0.05 e or more.", "A Bader charge is not an oxidation state: in a salt it's usually smaller, and in an alloy it also counts how the atoms share the space.", "Our own script averages the atoms' charges, and gives any maximum of the density on a bond between two like atoms of a non-metal or metalloid to those atoms.", "The remaining notes are on the crystal's structure and ground state.", "In our tests on five chlorides and bromides, the gap in r²SCAN with a U was up to 1.5 eV too narrow. We have tested no fluoride, whose gap may be several eV too narrow.", "r²SCAN+U can choose the wrong magnetic order, or give one to a crystal that really has none."], "structure": {"cell": {"a": 6.375, "c": 4.108}, "sites": [["Cs", "2e", 0, 0.5, 0.5], ["Ni", "1a", 0, 0, 0], ["F", "1b", 0, 0, 0.5], ["F", "4j", 0.2015, 0.2015, 0]], "relaxed_in": "r²SCAN+U (U = 2.4 eV on Ni)", "starting_structure": "a calculated one, made by putting other elements into a structure from the Materials Project or the Crystallography Open Database and relaxing it with the learned potential PET-OMat"}, "values": {"mean_charges_e": {"Cs": 0.93, "Ni": 1.72, "F": -0.72}, "charges_of_unlike_sites_e": {"F1": -0.77, "F2": -0.7}, "mean_basin_volumes_Å3": {"Cs": 34.0, "Ni": 7.1, "F": 14.6}}, "ground_state": {"method": "r²SCAN+U", "program": "our DFT code", "energy_above_hull_meV_per_atom": 0, "magnetic_order": "antiferromagnetic"}, "notes_on_the_results": {"notes": ["The basins leave out 11% of the cell, where the density is under 0.001 electrons per bohr³."]}, "run_times": {"this_property": ["Our DFT code, r²SCAN+U single point with Bader charges (16 atoms, 5×5×5 k-mesh, spin-polarised): 1.7 min on 4 vCPUs (Intel Xeon)."]}}